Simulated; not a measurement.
{"formula": "K8Bi2Te", "space_group": "Immm", "property": "orbital make-up of the electronic states", "method": {"name": "r²SCAN+rVV10, with Löwdin's projections of the states", "program": "our DFT code", "known_error": "In our tests on 61 crystals, our DFT code and VASP agreed within 0.05 eV on a centre and 1 point on a share nine times in ten, but another choice of orbitals often changes a share by 10 to 60% of itself, and typically moves a centre by 0.1 eV, or by 0.3 for an early metal's d and 0.7 for a metal's p."}, "notes": ["Our DFT code projects the states on free atoms' orbitals, made orthogonal by Löwdin's method, and our own script averages over energy, so counts and shares are approximate.", "A shell's centre is the mean energy of the middle 80% of its filled states, over all its element's atoms, and its marks are the means around their 10% and 90% points. Its count includes its share of the bonds, so a formally empty shell has one too.", "Energies are from the valence-band top, and states are counted down to −17 eV. A shell may have gaps between its marks, so its centre is a mean and needn't be a level. Weight in a distant band can pull a mark far out, and the centre too.", "The shares of the highest filled and the lowest empty state are means over any states that are degenerate with them. Those within 0.3 eV can differ, since a flatter band nearby can outweigh that state.", "These states are calculated without spin–orbit coupling, which would split Bi 6p and Te 5p, and could mix or swap the make-up of the band edges.", "The remaining notes are on the crystal's structure and ground state.", "The ground state's two gaps alone don't show whether spin–orbit coupling has inverted the bands.", "Without spin–orbit coupling, the gap in r²SCAN+rVV10 of a compound of Pb, Bi or Po can be far wider than the real one, as it is in PbTe and Bi₂Te₃.", "With spin–orbit coupling a gap in r²SCAN+rVV10 is usually too narrow, unless the bands are inverted, so it needn't be nearer the real one than the gap without."], "caution": "Some of these results are doubtful; see the notes after them.", "values": {"filled_shells": {"K 3p": {"electrons_per_atom": 6.0, "centre_eV": -15.03, "lower_mark_eV": -15.6, "upper_mark_eV": -14.7}, "Bi 6s": {"electrons_per_atom": 1.8, "centre_eV": -9.02, "lower_mark_eV": -9.1, "upper_mark_eV": -9.0}, "Bi 6p": {"electrons_per_atom": 4.8, "centre_eV": -0.43, "lower_mark_eV": -0.9, "upper_mark_eV": -0.1}, "Te 5s": {"electrons_per_atom": 1.8, "centre_eV": -10.43, "lower_mark_eV": -10.5, "upper_mark_eV": -10.4}, "Te 5p": {"electrons_per_atom": 5.3, "centre_eV": -2.09, "lower_mark_eV": -2.3, "upper_mark_eV": -1.6}}, "shares_within_0.3_eV_of_the_valence_band_top_percent": {"Bi 6p": 89, "the rest": 10}, "shares_within_0.3_eV_of_the_conduction_band_bottom_percent": {"Bi 6s": 13, "Bi 6p": 11, "Te 5s": 6, "Te 5p": 1, "the rest": 69}, "shares_of_the_highest_filled_state_percent": {"Bi 6p": 94, "the rest": 6}, "shares_of_the_lowest_empty_state_percent": {"Bi 6s": 15, "Te 5s": 7, "Bi 6p": 1, "the rest": 77}}, "structure": {"cell": {"a": 5.971, "b": 8.34, "c": 17.954}, "sites": [["K", "4g", 0, 0.2749, 0], ["K", "4i", 0, 0, 0.1842], ["K", "8l", 0, 0.2363, 0.3488], ["Bi", "4j", 0.5, 0, 0.3208], ["Te", "2b", 0, 0.5, 0.5]], "relaxed_in": "r²SCAN+rVV10", "starting_structure": "a calculated one from the Alexandria database"}, "ground_state": {"method": "r²SCAN+rVV10", "program": "our DFT code", "energy_above_hull_meV_per_atom": 7, "magnetic_order": "none"}, "notes_on_the_results": {"notes": ["The highest energy at which K 3p holds most of the states is −14.64 eV, and the next band begins 4.15 eV above that.", "The rest of the states lies in shells that aren't named, such as most elements' outer s, or in no orbital, as between the atoms. At the conduction-band bottom it is so large that the named shells are a poor description. Most metals' empty p shells aren't projected on, so their neighbours' counts and shares take in part of that weight."]}, "run_times": {"this_property": ["Our DFT code, r²SCAN+rVV10 single point with density of states (11 atoms, 5×5×5 k-mesh, 10×10×10 k-mesh for the density of states): 71 s on 16 vCPUs (Intel Xeon)."]}}